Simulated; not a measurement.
{"formula": "LaIrGaN", "space_group": "P4/nmm", "property": "optical response and colour of a metal", "method": {"name": "r²SCAN", "program": "dft", "known_error": "In our tests on 21 metals, its reflectance near 633 nm missed the measured one by 4 percentage points in the median, but by 19 to 28 in copper, TiN and AuAl₂, and in an earlier test by 38 in VN."}, "notes": ["The spectrum is that of independent particles, without local fields or spin–orbit coupling. The free electrons' damping isn't calculated, but taken as 0.1 eV. The transitions between bands are smeared by 0.1 eV, and their lifetimes, which would smooth peaks and dips, are left out.", "A reflectance is a flat surface's at normal incidence, and the colour is that of its mirror reflection in daylight. They and ε are means over polarisations. The film is free-standing and has that mean ε, and the sunlight is AM1.5G. The sphere is far smaller than the wavelength, and a value for a range is a mean over photon energy. The dip is the lowest clear local minimum from 390 to 750 nm, and its place is only rough.", "r²SCAN misplaces the f levels of La, so the transitions from or to them are unreliable.", "The lowest plasmon is taken as the first energy at which ε₁ rises through zero with an ε₂ under 2, or under 5 if that zero is sharp. The strongest peak of energy loss can lie far higher."], "structure": {"origin_choice": 2, "cell": {"a": 3.999, "c": 8.743}, "sites": [["La", "2c", 0.25, 0.25, 0.3502], ["Ir", "2a", 0.75, 0.25, 0], ["Ga", "2c", 0.25, 0.25, 0.8383], ["N", "2c", 0.25, 0.25, 0.6178]], "relaxed_in": "r²SCAN", "starting_structure": "a calculated one from the Alexandria database"}, "values": {"unscreened_plasma_energy_of_free_electrons_eV": 3.21, "least_unscreened_plasma_energy_over_polarisations_eV": 2.2, "polarisation_of_plasmon_and_onset": "across c", "lowest_plasmon_eV": 1.79, "interband_onset_eV": null, "width_of_clear_window_above_plasmon_eV": 0.0, "reflectance_percent": {"450 nm": 36, "550 nm": 31, "633 nm": 23, "650 nm": 21}, "permittivity_at_633_nm": {"ε1": 7.3, "ε2": 4.7}, "dip_in_reflectance": {"wavelength_nm": 660, "reflectance_percent": 20}, "interband_ε2": {"0.5 eV": 116, "0.75 eV": 30, "1 eV": 9.6, "1.25 eV": 4.9, "1.5 eV": 3.2, "2 eV": 5.0, "3 eV": 9.2, "5 eV": 7.7}, "colour_CIELAB": {"L*": 62, "a*": -4, "b*": -8, "C*": 9}, "sunlight_absorbed_by_an_opaque_piece_percent": 52, "daylight_through_a_10_nm_film_percent": 46, "width_of_hyperbolic_range_eV": 0.52, "absorption_of_a_small_sphere_in_water_um2_per_um3": {"400 to 700 nm": 14, "700 to 1350 nm": 16}, "mean_interband_ε2_from_800_to_2500_nm": 24}, "ground_state": {"method": "r²SCAN", "program": "dft", "energy_above_hull_meV_per_atom": 36, "magnetic_order": "none"}, "notes_on_the_results": {"notes": ["The free electrons' plasma energy is 3.21 eV (3.6 across c and 2.2 along c). The plasmon is given for light polarised across c, where the crystal conducts best. That polarisation's ε₁ first rises through zero at 0.34 eV, but with an ε₂ of 66 that is too damped to count as a plasmon. The lowest zero that is sharp, or has little loss, is the plasmon at 1.79 eV. By axis, the lowest plasmons are: 1.79 eV (a zero at 0.34 eV is too damped) across c and none under 8 eV (a zero at 0.30 eV is too damped) along c.", "Up to 8 eV, the mean ε₂ of the transitions between bands has local peaks of 116 at 0.5 eV, 11 at 2.7 eV and 8.8 at 4.6 eV. For light polarised across c, the ε₂ of the transitions between bands is already over 1 at 0.3 eV, the lowest energy that is looked at, so no onset is given. It is over 1 at the plasmon, so no clear window, in which it would stay under 1, opens there.", "At 633 nm, by axis, ε is 3.4 + 2.8i across c and 15 + 8.4i along c. Depending on the polarisation, it reflects 16% across c and 39% along c, a contrast of 23 points.", "Between 0.5 and 5 eV, a small sphere of it in water absorbs with its most prominent peak at 1.63 eV, where its cross-section for each volume is 50 μm² per μm³ and ε is −3.2 + 2.3i for the polarisation that absorbs most. The sphere's plasmon needs ε₁ near −3.5 and a small ε₂.", "From 1.15 eV to 1.67 eV the crystal is hyperbolic: ε₁ is negative for one polarisation and positive for another, and in both larger in size than ε₂. The loss matters least at 1.48 eV, where ε is −6.9 + 3.1i across c and 10 + 4.7i along c. Its lower end is set by the positive ε₁, and just beyond it ε is 5.4 + 5.6i along c. Its upper end is set by the negative ε₁, and just beyond it ε is −2.2 + 2.2i across c."]}, "run_times": {"this_property": ["r²SCAN single point with independent-particle optics (8 atoms, 432 k-points, 124 bands, k·p interpolation between the k-points): 93 s on 4 vCPUs (AMD EPYC)."]}}